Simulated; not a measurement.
{"material": "amorphous Ge₄₁As₂₁Te₂₂Se₁₆", "nominal_atomic_percent": {"As": 21.0, "Ge": 41.0, "Se": 16.0, "Te": 22.0}, "how_its_cells_were_made": "A learned potential (a NEP) cooled 6 melts of about 100 atoms (starting temperature 1200 K) at 0.7 K/ps, under 0.3 GPa, and another, PET-MAD, annealed them. VASP, in r²SCAN+rVV10 without spin, then relaxed each glass's atoms and volume at 0 K. The melts were cooled under a load, which was chosen to bring six trial glasses near their measured densities. So fast a quench leaves more disorder than a real glass has, and the composition may really crystallise or unmix.", "cell": "Number 4 of 6. One cell's values scatter about the glass's.", "atoms_in_the_cell": {"As": 22, "Ge": 42, "Se": 16, "Te": 22}, "structure": {"method": "A learned potential's quench, last relaxed in r²SCAN+rVV10 by our DFT code.", "cubic_cell_side_angstrom": 14.129, "positions_angstrom": {"As": [[13.48, 5.54, 10.87], [0.03, 0.07, 8.27], [12.27, 12.42, 11.87], [9.94, 12.37, 10.98], [12.83, 9.35, 9.54], [0.46, 4.26, 1.13], [10.17, 9.32, 4.86], [5.78, 7.93, 8.76], [0.1, 6.5, 2.15], [10.49, 11.78, 4.81], [12.0, 9.93, 11.84], [4.18, 2.43, 13.76], [4.28, 9.87, 8.65], [13.39, 11.37, 1.37], [9.67, 9.15, 8.69], [6.05, 13.23, 1.05], [2.83, 12.08, 3.58], [2.16, 8.81, 7.82], [2.24, 7.34, 9.8], [2.88, 6.19, 13.19], [13.91, 8.81, 13.07], [7.48, 11.66, 6.91]], "Ge": [[7.56, 9.43, 9.81], [12.7, 11.57, 3.74], [7.72, 0.43, 6.47], [8.99, 2.01, 12.59], [11.71, 6.38, 1.73], [2.45, 3.52, 10.24], [0.71, 4.99, 12.87], [0.3, 12.09, 6.74], [1.55, 9.84, 2.88], [0.67, 10.61, 8.78], [6.13, 3.38, 12.43], [11.68, 0.4, 7.86], [5.14, 3.28, 7.65], [10.08, 5.47, 3.39], [3.65, 12.54, 1.37], [4.78, 8.35, 1.18], [3.01, 4.38, 0.79], [4.47, 10.38, 4.25], [10.15, 6.8, 9.44], [5.45, 1.71, 3.89], [0.02, 13.69, 1.77], [5.13, 10.95, 6.59], [8.3, 3.92, 10.67], [11.11, 4.39, 10.4], [0.1, 7.88, 10.84], [8.29, 9.61, 12.22], [11.77, 12.74, 0.14], [10.29, 0.43, 9.89], [0.18, 6.74, 6.68], [2.63, 4.42, 4.39], [3.34, 1.4, 7.19], [0.91, 11.03, 13.17], [9.64, 3.49, 7.15], [7.45, 6.25, 11.91], [9.4, 3.64, 0.35], [8.49, 9.34, 6.61], [0.89, 0.07, 10.79], [8.88, 8.85, 2.85], [0.29, 5.45, 4.44], [1.01, 5.27, 8.86], [8.73, 13.6, 12.83], [11.05, 4.91, 5.58]], "Se": [[11.85, 3.3, 8.33], [1.28, 2.8, 12.21], [13.98, 9.83, 4.75], [12.86, 3.64, 4.57], [8.02, 6.67, 3.12], [0.97, 2.02, 7.24], [3.21, 8.39, 4.13], [8.31, 5.41, 8.61], [7.24, 4.96, 14.11], [12.37, 0.83, 0.79], [9.39, 3.29, 2.69], [11.33, 4.95, 13.95], [11.92, 6.85, 6.7], [9.61, 7.42, 11.95], [4.21, 5.13, 2.72], [7.15, 11.76, 9.28]], "Te": [[10.35, 1.03, 5.65], [6.5, 13.53, 4.24], [13.9, 13.88, 4.34], [10.88, 8.79, 1.1], [6.58, 7.64, 6.26], [3.54, 10.46, 13.85], [3.3, 12.83, 7.15], [2.08, 11.71, 10.74], [3.63, 5.26, 6.67], [6.88, 3.16, 5.56], [6.11, 1.79, 1.3], [6.51, 10.18, 2.37], [11.57, 11.8, 7.24], [7.94, 1.5, 9.43], [4.4, 5.21, 11.26], [3.44, 1.08, 10.01], [9.36, 12.26, 0.89], [2.86, 1.76, 4.24], [11.55, 1.86, 11.72], [5.9, 8.34, 12.74], [2.09, 0.28, 0.41], [6.14, 13.17, 12.54]]}}, "density": {"method": "The volume that VASP's r²SCAN+rVV10 gave after the learned potential's quench.", "known_error": "It was about 4% under the measured density in 32 chalcogenide glasses and films.", "g_per_cm3": 5.16}, "thermal_conductivity": {"method": "Calculated by the harmonic theory of Allen and Feldman, in r²SCAN+rVV10 without spin, by our plane-wave PAW DFT code. That relaxed the cell's atoms again at its volume, to 0.003 eV/Å, and found its force constants by perturbation theory, at 300 eV and Γ. They were interpolated to 4×4×4 wavevectors. The long-ranged forces of the Born charges are left out in this cell, where the filled and empty levels at that k-point, which may be a defect's, lie within 0.5 eV, and the levels there are smeared by 0.05 eV. A mode's diffusivity sums its couplings to the others by the heat flux, and we gave that sum's delta function a Gaussian's standard deviation of 0.39 meV, which is four spacings of the lower half of the modes. The modes have Bose–Einstein statistics, and the structure is frozen at every temperature. Anharmonicity, the long free paths of sound waves, any electrons' heat and a film's interfaces are left out.", "known_error": "It usually reads low, and it failed its check on changes. For about 35 chalcogenide glasses and films at room temperature, it gave a median of about 0.75 of the measured value, and 0.6 to 1.15 for eight in ten. Most bulk selenides read about 0.7, as did Ge₂Sb₂Te₅, the best-measured film, while one laboratory's films and two Te-rich glasses mostly read high. It followed the changes among bulk Ge–Ga–Se glasses, but among like tellurides it did worse than assuming none. Other temperatures are unchecked, and many such glasses soften or crystallise below 600 K.", "at_300_k_w_per_m_k": 0.179, "along_x_y_and_z_at_300_k_w_per_m_k": [0.173, 0.168, 0.197], "by_temperature_w_per_m_k": {"100 K": 0.162, "150 K": 0.172, "200 K": 0.176, "250 K": 0.178, "300 K": 0.179, "400 K": 0.18, "500 K": 0.181, "600 K": 0.181}}, "run_times": ["r²SCAN+rVV10 relaxation, perturbation theory and Allen–Feldman sums in our DFT code (102 atoms): 645 s on 16 vCPUs (AMD EPYC)."]}